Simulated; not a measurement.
{"formula": "Rb2BeSe2", "space_group": "Ibam", "property": "Bader charges", "method": {"name": "r²SCAN+rVV10, with Bader's analysis of the density", "program": "our DFT code", "known_error": "In our tests on over 100 crystals, our DFT code's and VASP's mean charges of an element differed by 0.01 e in the median, and by about 0.3 e at most, in perchlorates, where our DFT code's match a calculation with all the electrons."}, "notes": ["A Bader charge is not an oxidation state: in a salt it's usually smaller, and in an alloy it also counts how the atoms share the space.", "Our own script averages the atoms' charges, and gives any maximum of the density on a bond between two like atoms of a non-metal or metalloid to those atoms.", "The remaining notes are on the crystal's structure and ground state.", "The gap in r²SCAN+rVV10 is typically 20 to 30% too narrow, by our tests."], "caution": "The crystal's structure or ground state is in some doubt; see the notes after the results.", "structure": {"cell": {"a": 6.996, "b": 13.397, "c": 6.151}, "sites": [["Rb", "8j", 0.1671, 0.3536, 0], ["Be", "4a", 0, 0, 0.25], ["Se", "8j", 0.1672, 0.0933, 0]], "relaxed_in": "r²SCAN+rVV10", "starting_structure": "a calculated one, made by putting other elements into a structure from the Materials Project or the Crystallography Open Database and relaxing it with the learned potential PET-OMat"}, "values": {"mean_charges_e": {"Rb": 0.78, "Be": 1.62, "Se": -1.59}, "mean_basin_volumes_Å3": {"Rb": 29.0, "Be": 2.6, "Se": 41.8}}, "ground_state": {"method": "r²SCAN+rVV10", "program": "our DFT code", "energy_above_hull_meV_per_atom": 0, "magnetic_order": "none"}, "notes_on_the_results": {"notes": ["The remaining notes are on the crystal's structure and ground state.", "Learned potentials relaxed some other structures of this formula and put them higher, and DFT didn't calculate them, so one may still be lower."]}, "run_times": {"this_property": ["Our DFT code, r²SCAN+rVV10 single point with Bader charges (10 atoms, 128 k-points): 19 s on 4 vCPUs (AMD EPYC)."]}}